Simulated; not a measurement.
{"formula": "K3Cu2NiF9", "space_group": "C2", "property": "magnetic ground state among collinear orders", "method": {"name": "r²SCAN+U (U = 3 eV on Cu and 2.4 eV on Ni)", "program": "dft", "known_error": "On oxides and halides with a U in our tests, it told rightly whether a magnet has a net moment or is an antiferromagnet in 158 of 184, missed measured ordered moments by 0.3 μB on average, and gave an order to 10 of 11 that really have none. Its competing phases and elements may have used any of our builds. Put on one zero, their energies agreed within 0.13 meV per atom in nine of ten, but about one magnetic run in fifty ended in another state."}, "notes": ["The moments are spins alone, and a site's is that within a sphere whose radius is about 0.4 of its atom's shortest bond.", "A label such as F5 counts that element's sites, in the structure's order.", "In our tests on five chlorides and bromides, the gap in r²SCAN with a U was up to 1.5 eV too narrow. We have tested no fluoride, whose gap may be several eV too narrow.", "Where Cu is beyond divalent, the gap and the moments can be false: r²SCAN with a U gave both to LaCuO₃, whose films are paramagnetic metals (Wang et al., arXiv:2504.07369, 2025).", "With a U, an order of the d orbitals can distort a crystal far more than it really does."], "caution": "Some of these results are doubtful; see the notes after them.", "values": {"magnetic_order": "antiferromagnetic", "kind_of_order_is_decided_in_this_method": true, "net_moment_μB_per_formula_unit": 0.0, "site_moments_μB": {"Cu": [0.78, -0.78], "Ni": [1.72, -1.72], "F5": [0.05, -0.05], "F2": [0.03, -0.03]}, "list_of_orders": [{"order": "the ground state's order (spins opposed in all of the Cu–Ni pairs at 3.98 Å, all of the Cu–Cu pairs at 3.99 Å and all of the Cu–Ni pairs at 4.00 Å)", "energy_meV_per_magnetic_atom": -40}, {"order": "Cu opposed to Ni (spins opposed in all of the Cu–Ni pairs at 3.98 Å, none of the Cu–Cu pairs at 3.99 Å and all of the Cu–Ni pairs at 4.00 Å)", "energy_meV_per_magnetic_atom": -38}, {"order": "spins opposed in all of the Cu–Ni pairs at 3.98 Å, all of the Cu–Cu pairs at 3.99 Å and half of the Cu–Ni pairs at 4.00 Å", "energy_meV_per_magnetic_atom": -34}, {"order": "parallel spins", "energy_meV_per_magnetic_atom": 0}]}, "structure": {"cell": {"a": 9.786, "b": 5.747, "c": 6.987, "beta": 90.95}, "sites": [["K", "2a", 0, 0, 0], ["K", "4c", 0.1674, 0.5155, 0.6661], ["Cu", "4c", 0.1647, 0.5045, 0.169], ["Ni", "2b", 0, 0.0216, 0.5], ["F", "2a", 0, 0.4864, 0], ["F", "4c", 0.0786, 0.7826, 0.3344], ["F", "4c", 0.0847, 0.2765, 0.3346], ["F", "4c", 0.1696, 0.0204, 0.6647], ["F", "4c", 0.243, 0.7218, 0.0013]], "relaxed_in": "r²SCAN+U (U = 3 eV on Cu and 2.4 eV on Ni)", "starting_structure": "a calculated one from the Alexandria database"}, "ground_state": {"method": "r²SCAN+U", "program": "dft", "energy_above_hull_meV_per_atom": 10}, "notes_on_the_results": {"notes": ["By their coarse meshes of k-points, the list's energies can be several meV off.", "The crystal's relaxation began in space group P-3m1 with 15 atoms in the primitive cell, and didn't keep that symmetry.", "Spins are opposed in all of the Cu–Cu pairs at 3.96 Å and in all of the Cu–Ni pairs at 3.98 Å. The spins form alternating (001) layers, 2.4 Å apart. The pairs that F bridges at over 140° are Cu–F–Cu at 3.96 Å (174°) and 4.09 Å (174°), all opposed; and Cu–F–Ni at 3.98 Å (177°) and 4.11 Å (176°), all opposed.", "This is the lowest state found from 12 collinear starts. The list's distances and energies, per Cu or Ni atom, are from rougher runs with fewer k-points, on the structure relaxed from parallel spins. With the two compared states relaxed and with the full k-points, this state lies 41 meV per Cu or Ni atom below parallel spins. In rougher runs, whose k-points may differ, another magnetic order lies only 2.5 meV per Cu or Ni atom above the one that is given, and has a gap in r²SCAN+U that is about 0.3 eV narrower. The list leaves out further states, from −27 up.", "The electrons with a U may settle in several states, and this is the lowest that a search found in this cell. The orbitals with a U have less symmetry than the starting structure, and the atoms were free to follow. A run that starts from free atoms' orbitals, with high parallel spins, ends instead in another insulating state. That lies 41 meV per atom above the lowest state that a search of the orbitals finds, with both on a starting guess that a learned potential had relaxed and DFT hadn't."]}}